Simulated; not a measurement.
{"formula": "CaAl3Si", "space_group": "I4mm", "property": "electric field gradients and quadrupole couplings", "method": {"name": "r²SCAN", "program": "dft", "known_error": "In our tests on 74 crystals, 83 quadrupole couplings of various elements lay typically 10% from the measured ones, and within 25% four times in five, though small ones can be far off."}, "notes": ["The gradients are for atoms at rest. Vzz is the tensor's principal value of largest size. A coupling is the size of eQVzz/h, for the isotope's tabulated quadrupole moment Q (Stone, IAEA, INDC(NDS)-0833, 2021). A site's number counts its element's sites in the structure's order."], "caution": "Some of these results are doubtful; see the notes after them.", "values": {"sites": {"Ca": {"Vzz_1e21_V_per_m2": -0.09, "asymmetry": 0.97, "isotope": "43Ca", "quadrupole_coupling_size_MHz": 0.09, "highest_NQR_line_MHz": 0.017}, "Al1": {"Vzz_1e21_V_per_m2": 0.37, "asymmetry": 0.11, "Vzz_axis": "along c (towards a neighbouring Si)", "isotope": "27Al", "quadrupole_coupling_size_MHz": 1.32, "highest_NQR_line_MHz": 0.396}, "Al2": {"Vzz_1e21_V_per_m2": 1.37, "asymmetry": 0.65, "Vzz_axis": "at right angles to c", "isotope": "27Al", "quadrupole_coupling_size_MHz": 4.86, "highest_NQR_line_MHz": 1.36}, "Si": {"Vzz_1e21_V_per_m2": -0.24, "asymmetry": 0.26}}}, "structure": {"cell": {"a": 4.33, "c": 10.682}, "sites": [["Ca", "2a", 0, 0, 0], ["Al", "2a", 0, 0, 0.3808], ["Al", "4b", 0, 0.5, 0.2441], ["Si", "2a", 0, 0, 0.6136]], "relaxed_in": "r²SCAN", "starting_structure": "a calculated one from the Alexandria database"}, "ground_state": {"method": "r²SCAN", "program": "dft", "energy_above_hull_meV_per_atom": 64, "magnetic_order": "none"}, "notes_on_the_results": {"notes": ["By Löwdin's projections, Al1's p orbital along the axis of Vzz holds 0.75 electrons, and the two across it 0.84 each on average; Al2's p orbital along the axis of Vzz holds 0.61 electrons, and the two across it 0.74 each on average. These counts move charge from anions to cations, so they compare only between sites with like neighbours, and to about 0.03 electron. In our tests an imbalance of under 0.2 electron followed the gradient poorly.", "At Ca and Si, a coarser mesh of k-points may change the gradient by up to a quarter, or by 0.04 × 10²¹ V/m² where it is small.", "Where the asymmetry is near 1, Vzz's sign and axis say little.", "The remaining notes are on the crystal's structure and ground state.", "The crystal's relaxation began in space group Cm with 5 atoms in the primitive cell, and ended within 0.03 Å of the higher symmetry of space group I4mm."]}, "run_times": {"this_property": ["r²SCAN single point with electric field gradients, 2 runs (5 atoms): 9 s (1,944 k-points) and 17 s (4,312 k-points) on 16 vCPUs (AMD EPYC).", "r²SCAN single point (5 atoms, 864 k-points): 9 s on 16 vCPUs (AMD EPYC).", "Together these used 9.3 vCPU-minutes."]}}